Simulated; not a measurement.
{"material": "amorphous SiO₂/largely crystalline HfO₂ with an oxide layer of 75% Ba and 25% Gd", "family": "dipole layers between amorphous silica and largely crystalline hafnia", "design": {"dopant": "Gd", "codopant": "Ba", "share": 75}, "added_cations_1e14_per_cm2": {"Ba": 5.44, "Gd": 1.81}, "method": "Learned potentials made this structure. NEP89 quenched the two films, and PET-MAD relaxed them, and then, with every mass set to 25 u, melted the middle of the stack at 5000 K, held it at 3200 K for 4.5 ps, cooled it to 1400 K in 9 ps and then to 100 K, and relaxed it. r²SCAN in VASP at 420 eV (PAW, Γ point, dipole correction) then relaxed it for up to 12 steps, towards 0.12 eV/Å. Atoms tagged 0 stayed where the potentials put them, and those tagged 2 moved as one body. A threshold shift is the vacuum step of a blank, which is the same stack with a layer of HfO₂, less this stack's. The learned potential is poor for open 4f shells, so it melted Y in place of Gd, and only the DFT relaxation tells the two apart. There Gd is trivalent, with its 4f electrons held in the core, so their levels are left out of the gap. Our DFT code has no PAW file of Eu, Gd or Yb with 4f in the core, so VASP calculated these cells. The undoped ones are our DFT code's.", "check_against_measurements": "This method missed its check: for six elements, differences between mean shifts were 0.32 V off, where 0.25 was allowed and predicting no change gives 0.44. That supports a large change's direction, and not its size. The other quantities are unchecked. No measured shift was compared for Ba. Measured with Gd alone, in other stacks: about −0.35 V from a cap of unknown dose, though +0.11 V without the gate's silicon overlayer (Caraveo-Frescas et al., Applied Physics Letters, 2012).", "limits": "There is no silicon channel, gate metal or fixed charge, and the layer was put at the interface by hand. The potentials have no explicit long-range electrostatics. PET-MAD's energies favour large dipoles more than r²SCAN's do, so it probably exaggerates differences between layers. The slab's free faces can set its gap. The melt's height is fixed by an assumed volume for each oxide, which the added thickness mostly repeats.", "note": "This is one small glass. Its step scatters from glass to glass by 0.6 to 1.2 V, depending on the layer, so only the mean of many is a prediction. A state's shares are of its weight inside VASP's PAW spheres, and another division would give other shares.", "zero_of_the_shifts": "The blank only adds HfO₂ to HfO₂, which should shift nothing, yet its vacuum step lies 0.26 ± 0.05 V from that of the stack with no layer, for an unknown cause. So the zero of these shifts is unsure by about that much, and those from the blank were mostly more negative than the measured ones.", "threshold_shift_of_all_cells_V": {"mean": -1.005, "standard_error": 0.079, "cells": 126, "mean_from_the_stack_with_no_layer": -0.74}, "r2SCAN": {"vacuum_step_hafnia_less_silica_eV": -1.097, "slab_gap_eV": 4.021, "highest_filled_state_shares": {"O": 0.92, "Si": 0.0, "Hf": 0.06, "Ba": 0.01, "Gd": 0.01}, "lowest_empty_state_shares": {"O": 0.34, "Si": 0.05, "Hf": 0.12, "Ba": 0.25, "Gd": 0.24}, "threshold_shift_V": -0.132, "largest_force_left_eV_per_angstrom": 0.371, "dopants": {"Ba": {"effective_coordination_number": 5.22, "oxygen_bond_angstrom": 2.671, "share_of_its_oxygens_on_Si": 0.48, "share_of_its_oxygens_on_Hf": 0.56}, "Gd": {"effective_coordination_number": 4.21, "oxygen_bond_angstrom": 2.187, "share_of_its_oxygens_on_Si": 0.56, "share_of_its_oxygens_on_Hf": 0.33}}, "Si_O_Si_bridges": 43, "oxygens_on_one_Si": 10, "O_O_bonds": 0}, "structure_from_the_learned_potentials": {"cell_angstrom": [10.5, 10.5, 30.0], "elements": "O Si O O Si Si O O O O O Si O Si O Si O O Si O O O O Si Si O Si O Si O Si O O O Si Si O O Si O O O Si O Si O Si Si Si O O O Si Si O O O Si O O O O O O O Si O O O O O O O O O Hf Hf O O O O O O O O Hf O O O O O O O Hf O O O O O O Hf Hf O O O O Hf O Hf Hf O O O Hf Hf O O O O Hf O O O Hf O Hf O O O Hf Hf Hf O Hf O Hf O Hf Hf Hf Hf O O Hf Ba O Gd Ba O O O O Ba O Ba O Ba Ba O O Gd", "tags": "10000011001001100010110110111100101010111001000100110000111000100000101021221112222212211222121221111221111112211112122111212222222222111122111111111111111111111", "positions_angstrom": [[8.43, 9.319, 9.814], [5.124, 1.172, 6.407], [5.323, 3.706, 8.745], [8.865, 1.651, 6.11], [7.66, 2.62, 6.629], [10.136, 1.412, 7.08], [7.649, 1.407, 12.484], [3.67, 0.663, 10.526], [8.237, 4.099, 6.377], [4.528, 6.225, 8.751], [3.692, 8.4, 12.06], [8.641, 9.618, 8.237], [7.549, 8.554, 5.386], [3.49, 1.152, 12.074], [2.926, 2.688, 12.175], [0.167, 6.698, 8.771], [8.772, 8.165, 7.535], [3.753, 8.69, 9.212], [2.899, 10.016, 9.614], [9.89, 0.076, 7.959], [9.669, 4.131, 10.357], [5.014, 1.168, 12.701], [0.75, 8.021, 7.975], [2.27, 9.097, 12.166], [3.185, 7.086, 16.266], [2.434, 0.303, 8.271], [7.242, 8.683, 10.732], [9.58, 10.204, 12.669], [2.237, 3.607, 11.013], [3.341, 4.346, 10.142], [5.025, 7.752, 8.796], [9.002, 6.321, 5.567], [6.179, 1.939, 10.48], [10.246, 2.674, 8.109], [9.326, 1.196, 12.162], [6.013, 2.256, 8.942], [4.072, 8.227, 15.565], [3.163, 4.462, 7.348], [10.237, 2.716, 9.758], [1.319, 4.748, 11.726], [6.34, 9.905, 11.322], [3.552, 1.296, 6.027], [1.809, 5.321, 7.046], [3.834, 5.573, 16.258], [9.44, 5.14, 6.595], [1.423, 5.681, 8.599], [2.34, 0.419, 6.661], [10.306, 5.301, 11.305], [8.935, 7.883, 5.927], [7.305, 10.165, 7.513], [1.738, 9.493, 10.625], [1.203, 8.293, 12.996], [4.047, 4.688, 8.74], [1.264, 8.144, 6.426], [5.156, 1.198, 8.045], [0.493, 4.634, 6.325], [6.238, 7.804, 9.836], [6.301, 0.944, 11.729], [9.481, 1.509, 10.538], [9.471, 5.82, 8.073], [0.996, 1.225, 6.256], [10.416, 8.448, 5.522], [9.618, 5.641, 12.701], [2.024, 6.709, 6.179], [6.22, 2.295, 5.917], [6.49, 9.203, 6.464], [7.465, 2.416, 8.233], [5.609, 8.139, 7.32], [10.365, 6.704, 10.385], [2.268, 9.375, 6.139], [1.32, 2.641, 10.12], [5.518, 10.246, 5.73], [4.472, 5.143, 24.564], [9.322, 8.06, 15.103], [6.957, 10.392, 22.797], [8.432, 3.392, 24.184], [9.74, 6.859, 20.413], [9.372, 2.946, 15.619], [0.919, 9.088, 16.883], [1.707, 3.389, 22.798], [4.474, 8.641, 24.561], [6.954, 3.393, 22.801], [9.679, 3.401, 22.596], [4.475, 1.642, 24.561], [2.99, 8.44, 20.325], [5.842, 5.143, 23.091], [4.432, 10.394, 22.604], [5.815, 3.484, 19.041], [7.908, 7.046, 19.929], [1.707, 6.889, 22.8], [2.032, 1.637, 24.611], [9.727, 1.644, 24.55], [5.354, 1.569, 20.915], [0.593, 5.14, 23.083], [5.529, 2.625, 15.525], [7.286, 8.643, 24.612], [2.031, 5.137, 24.613], [0.526, 1.669, 20.929], [5.503, 8.628, 20.96], [3.053, 2.819, 19.211], [1.572, 1.594, 18.561], [0.596, 8.638, 23.081], [4.428, 6.894, 22.606], [5.799, 5.179, 21.0], [10.168, 5.329, 16.682], [3.247, 5.209, 20.497], [6.916, 1.354, 19.264], [0.092, 3.056, 18.598], [8.962, 3.766, 17.349], [0.597, 1.638, 23.08], [7.287, 1.641, 24.611], [7.865, 2.092, 17.75], [0.133, 8.69, 20.832], [9.561, 0.073, 20.483], [4.413, 3.536, 20.49], [2.032, 8.64, 24.612], [0.214, 0.041, 18.855], [6.956, 6.892, 22.802], [1.709, 10.39, 22.795], [9.82, 3.323, 20.515], [5.213, 6.474, 18.758], [1.875, 1.686, 16.661], [9.725, 5.144, 24.557], [0.047, 7.334, 16.424], [9.727, 8.641, 24.552], [8.433, 6.89, 24.185], [4.427, 3.398, 22.606], [9.68, 6.893, 22.596], [7.285, 5.142, 24.614], [3.177, 3.388, 24.19], [8.433, 10.391, 24.182], [5.844, 1.642, 23.09], [9.683, 10.393, 22.596], [3.179, 10.388, 24.188], [7.933, 10.156, 19.585], [6.868, 5.512, 19.229], [5.399, 0.144, 18.689], [4.302, 6.921, 20.461], [3.179, 6.888, 24.19], [5.845, 8.643, 23.089], [4.38, 10.167, 20.336], [8.678, 4.553, 19.429], [0.282, 5.152, 20.937], [1.515, 8.844, 18.832], [0.879, 4.166, 14.474], [7.675, 7.818, 11.984], [5.256, 4.062, 16.922], [10.332, 0.42, 15.347], [10.026, 2.314, 13.059], [2.536, 0.134, 12.891], [2.812, 0.012, 18.97], [2.774, 7.496, 17.818], [4.17, 0.33, 16.337], [1.72, 6.744, 15.522], [5.362, 7.729, 13.455], [8.407, 1.903, 20.638], [7.553, 3.438, 14.052], [1.851, 5.074, 18.368], [0.147, 7.211, 18.643], [7.25, 4.944, 17.186], [9.632, 7.993, 12.97]]}, "structure_after_r2SCAN": {"cell_angstrom": [10.5, 10.5, 30.0], "elements": "O Si O O Si Si O O O O O Si O Si O Si O O Si O O O O Si Si O Si O Si O Si O O O Si Si O O Si O O O Si O Si O Si Si Si O O O Si Si O O O Si O O O O O O O Si O O O O O O O O O Hf Hf O O O O O O O O Hf O O O O O O O Hf O O O O O O Hf Hf O O O O Hf O Hf Hf O O O Hf Hf O O O O Hf O O O Hf O Hf O O O Hf Hf Hf O Hf O Hf O Hf Hf Hf Hf O O Hf Ba O Gd Ba O O O O Ba O Ba O Ba Ba O O Gd", "tags": "10000011001001100010110110111100101010111001000100110000111000100000101021221112222212211222121221111221111112211112122111212222222222111122111111111111111111111", "positions_angstrom": [[8.413, 9.338, 9.806], [5.124, 1.172, 6.407], [5.323, 3.706, 8.745], [8.865, 1.651, 6.11], [7.66, 2.62, 6.629], [10.136, 1.412, 7.08], [7.628, 1.506, 12.516], [3.648, 0.647, 10.539], [8.237, 4.099, 6.377], [4.528, 6.225, 8.751], [3.759, 8.39, 12.106], [8.641, 9.618, 8.237], [7.549, 8.554, 5.386], [3.456, 1.116, 12.087], [2.892, 2.656, 12.176], [0.167, 6.698, 8.771], [8.772, 8.165, 7.535], [3.753, 8.69, 9.212], [2.89, 10.004, 9.612], [9.89, 0.076, 7.959], [9.692, 4.229, 10.391], [4.97, 1.168, 12.748], [0.75, 8.021, 7.975], [2.306, 9.015, 12.154], [3.996, 8.065, 16.23], [2.434, 0.303, 8.271], [7.252, 8.717, 10.759], [9.585, 10.227, 12.345], [2.22, 3.602, 11.023], [3.343, 4.304, 10.135], [5.025, 7.752, 8.796], [9.002, 6.321, 5.567], [6.115, 1.909, 10.481], [10.246, 2.674, 8.109], [9.256, 1.242, 12.059], [6.013, 2.256, 8.942], [4.832, 9.14, 15.385], [3.163, 4.462, 7.348], [10.193, 2.797, 9.75], [1.372, 4.823, 11.696], [6.382, 9.939, 11.407], [3.552, 1.296, 6.027], [1.809, 5.321, 7.046], [4.649, 6.542, 16.141], [9.44, 5.14, 6.595], [1.423, 5.681, 8.599], [2.34, 0.419, 6.661], [10.362, 5.416, 11.318], [8.935, 7.883, 5.927], [7.305, 10.165, 7.513], [1.759, 9.43, 10.629], [1.266, 8.055, 12.889], [4.047, 4.688, 8.74], [1.264, 8.144, 6.426], [5.156, 1.198, 8.045], [0.493, 4.634, 6.325], [6.219, 7.855, 9.864], [6.282, 0.989, 11.786], [9.33, 1.633, 10.455], [9.471, 5.82, 8.073], [0.996, 1.225, 6.256], [10.416, 8.448, 5.522], [9.728, 5.829, 12.719], [2.024, 6.709, 6.179], [6.22, 2.295, 5.917], [6.49, 9.203, 6.464], [7.465, 2.416, 8.233], [5.609, 8.139, 7.32], [10.389, 6.777, 10.365], [2.268, 9.375, 6.139], [1.263, 2.661, 10.149], [5.518, 10.246, 5.73], [5.238, 6.23, 24.325], [9.954, 9.002, 15.161], [7.723, 11.479, 22.557], [9.198, 4.479, 23.944], [10.512, 7.941, 20.222], [10.276, 3.911, 15.38], [1.805, 10.059, 16.722], [2.473, 4.476, 22.558], [5.24, 9.728, 24.322], [7.72, 4.48, 22.562], [10.445, 4.488, 22.357], [5.241, 2.729, 24.322], [3.804, 9.529, 20.165], [6.608, 6.23, 22.852], [5.198, 11.481, 22.365], [6.67, 4.516, 18.884], [8.725, 8.042, 19.64], [2.473, 7.976, 22.561], [2.798, 2.724, 24.372], [10.493, 2.731, 24.31], [6.155, 2.636, 20.693], [1.359, 6.226, 22.844], [6.096, 3.446, 15.299], [8.052, 9.73, 24.373], [2.797, 6.224, 24.374], [1.302, 2.753, 20.71], [6.309, 9.707, 20.737], [3.913, 3.896, 18.899], [2.387, 2.638, 18.31], [1.362, 9.725, 22.841], [5.194, 7.981, 22.366], [6.589, 6.264, 20.753], [10.885, 6.354, 16.511], [4.073, 6.284, 20.226], [7.703, 2.38, 19.024], [0.871, 4.056, 18.356], [9.723, 4.736, 17.072], [1.363, 2.725, 22.841], [8.053, 2.728, 24.372], [8.526, 3.103, 17.429], [0.929, 9.776, 20.614], [10.363, 1.151, 20.246], [5.222, 4.613, 20.262], [2.798, 9.727, 24.372], [1.038, 1.094, 18.64], [7.722, 7.979, 22.562], [2.475, 11.477, 22.556], [10.583, 4.378, 20.267], [6.08, 7.599, 18.512], [2.666, 2.661, 16.433], [10.491, 6.231, 24.318], [0.798, 8.355, 16.356], [10.493, 9.728, 24.313], [9.199, 7.977, 23.945], [5.193, 4.484, 22.367], [10.446, 7.98, 22.356], [8.051, 6.229, 24.375], [3.943, 4.475, 23.951], [9.199, 11.478, 23.942], [6.61, 2.728, 22.85], [10.449, 11.48, 22.356], [3.945, 11.475, 23.948], [8.766, 11.212, 19.308], [7.654, 6.524, 18.929], [6.178, 1.188, 18.49], [5.127, 8.001, 20.19], [3.945, 7.975, 23.951], [6.611, 9.73, 22.85], [5.166, 11.234, 20.141], [9.443, 5.522, 19.129], [1.032, 6.221, 20.698], [2.33, 9.906, 18.692], [1.632, 5.379, 14.363], [7.726, 7.844, 12.002], [5.951, 4.878, 16.764], [11.147, 1.322, 15.11], [10.036, 2.307, 12.945], [2.477, 0.082, 12.878], [3.604, 1.069, 18.776], [3.646, 8.508, 17.775], [4.943, 1.179, 16.104], [2.52, 7.697, 15.538], [5.511, 7.694, 13.467], [9.192, 2.952, 20.379], [8.18, 3.834, 13.874], [2.582, 6.096, 18.213], [0.95, 8.269, 18.481], [7.967, 5.86, 16.904], [9.65, 8.236, 13.122]]}, "run_times": ["melt and quench of 2 cells with the learned potential PET-MAD, 64 runs (161 atoms): 1,948 to 7,378 s each on 4 vCPUs (AMD EPYC, Intel Xeon).", "r²SCAN relaxation in VASP, 126 runs (161 atoms): 1,208 to 7,001 s each on 16 vCPUs (AMD EPYC, Intel Xeon).", "HSE06 single point in VASP, 4 runs (161 atoms): 1,937 to 2,268 s each on 16 vCPUs (AMD EPYC)."]}